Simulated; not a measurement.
{"formula": "Sr2CuAu3Ga4", "space_group": "P-4m2", "property": "Mössbauer parameters", "of": {"nucleus": "197Au"}, "method": {"name": "r²SCAN", "program": "dft", "known_error": "Those of linear gold(I) were 11 to 38% too small, and those of square-planar gold(III) up to 1.9 mm/s off, most of all where the measured one is near zero."}, "notes": ["Spin–orbit coupling is left out, which can move the gradients at and beside Au. In our tests it moved some heavy elements' by next to nothing, and Bi's in Bi₂Se₃ by over half.", "The line was fitted to shifts from −1.47 to +2.45 mm/s, so one outside that range may be further off."], "caution": "Some of these results are doubtful; see the notes after them.", "values": {"sites": {"Au1": {"isomer_shift_mm_per_s": null, "quadrupole_splitting_mm_per_s": 1.26, "Vzz_1e21_V_per_m2": 11.9, "asymmetry": 0, "Vzz_axis": "along c"}, "Au2": {"isomer_shift_mm_per_s": null, "quadrupole_splitting_mm_per_s": 0.07}}}, "structure": {"cell": {"a": 4.451, "c": 10.498}, "sites": [["Sr", "2g", 0, 0.5, 0.2472], ["Cu", "1a", 0, 0, 0], ["Au", "1b", 0.5, 0.5, 0], ["Au", "2g", 0, 0.5, 0.6334], ["Ga", "1c", 0.5, 0.5, 0.5], ["Ga", "1d", 0, 0, 0.5], ["Ga", "2g", 0, 0.5, 0.8817]], "relaxed_in": "r²SCAN", "starting_structure": "a calculated one from the Alexandria database"}, "ground_state": {"method": "r²SCAN", "program": "dft", "energy_above_hull_meV_per_atom": 17, "magnetic_order": "none"}, "notes_on_the_results": {"notes": ["The parameters are for atoms at rest. Velocities are for the γ ray of 77.3 keV. The splitting has the sign of eQVzz, for the ground level's tabulated quadrupole moment Q of +547 mb (Stone, IAEA, INDC(NDS)-0833, 2021). A site's number counts its element's sites in the structure's order.", "At Au1 the isomer shift comes out as +4.20 mm/s.", "At Au2 the isomer shift comes out as +4.81 mm/s.", "At Au2, a coarser mesh of k-points changes the quadrupole splitting by 0.04 mm/s.", "So its gradient, in 10²¹ V/m², isn't given as a value: Vzz = +0.60 at right angles to c and η = 0.68.", "By Löwdin's projections in the DFT code, Au1's d orbitals hold 9.58 electrons, and dxy + dx²−y² − (dxz + dyz)/2 − dz² is −0.02, with z along the axis of Vzz; Au2's d orbitals hold 9.56 electrons, and dxy + dx²−y² − (dxz + dyz)/2 − dz² is +0.01, with z along the axis of Vzz. These counts move charge from anions to cations, so they compare only between sites with like neighbours, and to about 0.03 electron. A positive imbalance makes Vzz more positive, but uneven p orbitals, which aren't counted, often outweigh it.", "The isomer shift is against a source in Pt, from the density at the nucleus by a straight line that is fitted to the measured shifts of 12 sites. It misses those by nearly a fifth of their range, so the shift isn't given as a value."]}, "run_times": {"this_property": ["r²SCAN single point with electric field gradients (10 atoms, 1,960 k-points): 3.2 min on 4 vCPUs (Intel Xeon).", "r²SCAN single point with electric field gradients on a coarser k-mesh as a check (10 atoms, 864 k-points): 10 min on 4 vCPUs (Intel Xeon).", "r²SCAN single point (10 atoms, 432 k-points): 52 s on 4 vCPUs (AMD EPYC).", "Together these used 58 vCPU-minutes."]}}